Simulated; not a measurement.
{"series": "Core levels after a step on amorphous Ta₂O₅ with 4.7 OH per nm²: Ta(NMe₂)₅ loses one NMe₂ after another, the first as it arrives from the gas", "what_changes": "the number of ligands already lost", "about": "These values are gathered from the members' own records, and the series may have further members that aren't given here. A pair of members is compared in the methods that have both. The methods disagree on it if two put it in opposite orders, each by more than any stated margin, and it's otherwise too close to tell if one is within that margin. Signs are counted likewise. A percentage is null where the mean size is within the margin. Agreement between methods doesn't show that they're right.", "quantities": [{"quantity": "Ta 4f7/2 binding energy from the clean face's vacuum level, in eV", "methods_and_checks": ["Plane-wave PAW DFT in VASP 6.6.1, as the difference of total energies with and without a core hole, corrected on a surface for the hole's periodic images. Each functional takes the same structure, which r²SCAN+rVV10 in our DFT code relaxed, mostly from a learned potential's proposal. Each element's binding energies are tied to one measured line, so the functionals' agreement on their size shows little, and it's their changes between members that test them. The runs have a frozen core, and on our test molecules r²SCAN's 2p shifts of Al, Si, P and S were on average 6 to 7% larger than all-electron PySCF's, by up to 0.6 eV, and some metals' were off by as large a share or more. A small shift whose initial- and final-state parts nearly cancel can be off by a larger one. A member with unlike atoms of an element gives the sort that its note names. Unless the quantity names an element, that atom can be of another element from one member to the next, as the one that binds comes first. Outside metals each face has its own zero, its vacuum level, so a change of binding energy between faces includes that of their potentials, and spectra wouldn't show it as it stands. Members can differ in their site and coverage, and their own records have the known errors."], "members": [{"member": "0", "note": "4f7/2 of Ta in C8H24N4Ta, bonded to 4 N, and to 2 O of the surface; its sort is unchecked against measurements", "r²SCAN": 29.37, "HSE06": 29.38, "PBEsol": 28.82}, {"member": "1", "note": "4f7/2 of Ta in C6H18N3Ta, bonded to 3 N, and to 2 O of the surface; its sort is unchecked against measurements", "r²SCAN": 30.28, "HSE06": 30.29, "PBEsol": 29.74}], "agreement": {"margin": 0.1, "all methods": {"on_each_member's_sign": {"agree": 2, "disagree": 0}, "on_each_pair's_order": {"agree": 1, "disagree": 0}}, "HSE06 against r²SCAN": {"on_each_member's_sign": {"agree": 2, "disagree": 0}, "on_each_pair's_order": {"agree": 1, "disagree": 0}, "mean_difference": 0.01, "mean_absolute_difference_as_percent_of_the_mean_size": 0.0, "mean_absolute_difference_in_changes_between_members_as_percent_of_their_mean_size": 0.0}, "PBEsol against r²SCAN": {"on_each_member's_sign": {"agree": 2, "disagree": 0}, "on_each_pair's_order": {"agree": 1, "disagree": 0}, "mean_difference": -0.545, "mean_absolute_difference_as_percent_of_the_mean_size": 1.8, "mean_absolute_difference_in_changes_between_members_as_percent_of_their_mean_size": 1.1}}}, {"quantity": "N 1s binding energy from the clean face's vacuum level, in eV", "methods_and_checks": ["Plane-wave PAW DFT in VASP 6.6.1, as the difference of total energies with and without a core hole, corrected on a surface for the hole's periodic images. Each functional takes the same structure, which r²SCAN+rVV10 in our DFT code relaxed, mostly from a learned potential's proposal. Each element's binding energies are tied to one measured line, so the functionals' agreement on their size shows little, and it's their changes between members that test them. The runs have a frozen core, and on our test molecules r²SCAN's 2p shifts of Al, Si, P and S were on average 6 to 7% larger than all-electron PySCF's, by up to 0.6 eV, and some metals' were off by as large a share or more. A small shift whose initial- and final-state parts nearly cancel can be off by a larger one. A member with unlike atoms of an element gives the sort that its note names. Unless the quantity names an element, that atom can be of another element from one member to the next, as the one that binds comes first. Outside metals each face has its own zero, its vacuum level, so a change of binding energy between faces includes that of their potentials, and spectra wouldn't show it as it stands. Members can differ in their site and coverage, and their own records have the known errors."], "members": [{"member": "0", "note": "1s of N in C8H24N4Ta, bonded to 2 C and Ta; its sort is unchecked against measurements", "r²SCAN": 402.28, "HSE06": 402.35, "PBEsol": 402.44}, {"member": "1", "note": "1s of N in C6H18N3Ta, bonded to 2 C and Ta; its sort is unchecked against measurements", "r²SCAN": 403.63, "HSE06": 403.74, "PBEsol": 403.72}], "agreement": {"margin": 0.1, "all methods": {"on_each_member's_sign": {"agree": 2, "disagree": 0}, "on_each_pair's_order": {"agree": 1, "disagree": 0}}, "HSE06 against r²SCAN": {"on_each_member's_sign": {"agree": 2, "disagree": 0}, "on_each_pair's_order": {"agree": 1, "disagree": 0}, "mean_difference": 0.09, "mean_absolute_difference_as_percent_of_the_mean_size": 0.0, "mean_absolute_difference_in_changes_between_members_as_percent_of_their_mean_size": 3.0}, "PBEsol against r²SCAN": {"on_each_member's_sign": {"agree": 2, "disagree": 0}, "on_each_pair's_order": {"agree": 1, "disagree": 0}, "mean_difference": 0.125, "mean_absolute_difference_as_percent_of_the_mean_size": 0.0, "mean_absolute_difference_in_changes_between_members_as_percent_of_their_mean_size": 5.2}}}, {"quantity": "C 1s binding energy from the clean face's vacuum level, in eV", "methods_and_checks": ["Plane-wave PAW DFT in VASP 6.6.1, as the difference of total energies with and without a core hole, corrected on a surface for the hole's periodic images. Each functional takes the same structure, which r²SCAN+rVV10 in our DFT code relaxed, mostly from a learned potential's proposal. Each element's binding energies are tied to one measured line, so the functionals' agreement on their size shows little, and it's their changes between members that test them. The runs have a frozen core, and on our test molecules r²SCAN's 2p shifts of Al, Si, P and S were on average 6 to 7% larger than all-electron PySCF's, by up to 0.6 eV, and some metals' were off by as large a share or more. A small shift whose initial- and final-state parts nearly cancel can be off by a larger one. A member with unlike atoms of an element gives the sort that its note names. Unless the quantity names an element, that atom can be of another element from one member to the next, as the one that binds comes first. Outside metals each face has its own zero, its vacuum level, so a change of binding energy between faces includes that of their potentials, and spectra wouldn't show it as it stands. Members can differ in their site and coverage, and their own records have the known errors."], "members": [{"member": "0", "note": "1s of C in C8H24N4Ta, bonded to 3 H and N; its sort is unchecked against measurements", "r²SCAN": 289.73, "HSE06": 289.77, "PBEsol": 289.67}, {"member": "1", "note": "1s of C in C6H18N3Ta, bonded to 3 H and N; its sort is unchecked against measurements", "r²SCAN": 290.61, "HSE06": 290.67, "PBEsol": 290.53}], "agreement": {"margin": 0.1, "all methods": {"on_each_member's_sign": {"agree": 2, "disagree": 0}, "on_each_pair's_order": {"agree": 1, "disagree": 0}}, "HSE06 against r²SCAN": {"on_each_member's_sign": {"agree": 2, "disagree": 0}, "on_each_pair's_order": {"agree": 1, "disagree": 0}, "mean_difference": 0.05, "mean_absolute_difference_as_percent_of_the_mean_size": 0.0, "mean_absolute_difference_in_changes_between_members_as_percent_of_their_mean_size": 2.3}, "PBEsol against r²SCAN": {"on_each_member's_sign": {"agree": 2, "disagree": 0}, "on_each_pair's_order": {"agree": 1, "disagree": 0}, "mean_difference": -0.07, "mean_absolute_difference_as_percent_of_the_mean_size": 0.0, "mean_absolute_difference_in_changes_between_members_as_percent_of_their_mean_size": 2.3}}}, {"quantity": "shift from the substrate's own line, of a surface atom that the species has changed, in eV", "methods_and_checks": ["Plane-wave PAW DFT in VASP 6.6.1, as the difference of total energies with and without a core hole, corrected on a surface for the hole's periodic images. Each functional takes the same structure, which r²SCAN+rVV10 in our DFT code relaxed, mostly from a learned potential's proposal. Each element's binding energies are tied to one measured line, so the functionals' agreement on their size shows little, and it's their changes between members that test them. The runs have a frozen core, and on our test molecules r²SCAN's 2p shifts of Al, Si, P and S were on average 6 to 7% larger than all-electron PySCF's, by up to 0.6 eV, and some metals' were off by as large a share or more. A small shift whose initial- and final-state parts nearly cancel can be off by a larger one. A member with unlike atoms of an element gives the sort that its note names. Unless the quantity names an element, that atom can be of another element from one member to the next, as the one that binds comes first. Outside metals each face has its own zero, its vacuum level, so a change of binding energy between faces includes that of their potentials, and spectra wouldn't show it as it stands. Members can differ in their site and coverage, and their own records have the known errors."], "members": [{"member": "0", "note": "1s of surface O bonded to 2 Ta, and to Ta of the species; its sort is unchecked against measurements", "r²SCAN": 0.0, "HSE06": 0.0, "PBEsol": -0.04}, {"member": "1", "note": "1s of surface O bonded to 2 Ta, and to Ta of the species; its sort is unchecked against measurements", "r²SCAN": 0.45, "HSE06": 0.46, "PBEsol": 0.39}], "agreement": {"margin": 0.1, "all methods": {"on_each_member's_sign": {"agree": 1, "disagree": 0, "too_close_to_tell": 1}, "on_each_pair's_order": {"agree": 1, "disagree": 0}}, "HSE06 against r²SCAN": {"on_each_member's_sign": {"agree": 1, "disagree": 0, "too_close_to_tell": 1}, "on_each_pair's_order": {"agree": 1, "disagree": 0}, "mean_difference": 0.005, "mean_absolute_difference_as_percent_of_the_mean_size": 2.2, "mean_absolute_difference_in_changes_between_members_as_percent_of_their_mean_size": 2.2}, "PBEsol against r²SCAN": {"on_each_member's_sign": {"agree": 1, "disagree": 0, "too_close_to_tell": 1}, "on_each_pair's_order": {"agree": 1, "disagree": 0}, "mean_difference": -0.05, "mean_absolute_difference_as_percent_of_the_mean_size": 22.2, "mean_absolute_difference_in_changes_between_members_as_percent_of_their_mean_size": 4.4}}}]}